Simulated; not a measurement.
{"formula": "Li3Ce3PuS8", "space_group": "R-3m", "property": "band gap", "method": {"name": "HSE06, without phonons or spin–orbit coupling", "program": "dft", "known_error": "We have no test on such magnets, and in our tests on four magnetic dioxides of actinides HSE06 missed the measured gap by 0.3 eV on average."}, "notes": ["HSE06 with spin–orbit coupling isn't set up here for magnets.", "Spin–orbit coupling, which is left out, splits a partly filled f shell, and may change this gap markedly.", "Coordinates of k are in the reciprocal axes of the conventional cell.", "The remaining notes are on the crystal's structure and ground state.", "r²SCAN leaves the 4f electron of trivalent Ce at the Fermi level, which can make an insulator a metal. A partly filled 4f shell has several states in r²SCAN, and a calculation can end in one that is up to 0.1 eV per atom above the lowest.", "A partly filled 5f shell has several states in r²SCAN, and a calculation can end in one that is up to 0.1 eV per atom above the lowest, with another gap and another ranking of the magnetic orders.", "r²SCAN can give a metal moments that are too large, or that the real one lacks, and can choose the wrong order."], "caution": "The crystal's structure or ground state is in some doubt; see the notes after the results.", "values": {"band_gap_eV": 1.47, "gap_type": "direct", "valence_top_at": "zone-boundary point k = (0, 0, 1.5)", "conduction_bottom_at": "zone-boundary point k = (0, 0, 1.5)", "least_direct_gap_eV": 1.47, "band_gap_with_spin_orbit_eV": null}, "structure": {"cell": {"a": 8.194, "c": 18.297}, "sites": [["Li", "9d", 0.5, 0, 0.5], ["Ce", "9e", 0.5, 0, 0], ["Pu", "3a", 0, 0, 0], ["S", "6c", 0, 0, 0.2484], ["S", "18h", 0.1613, 0.8387, 0.0815]], "relaxed_in": "r²SCAN", "starting_structure": "a calculated one from the Alexandria database"}, "ground_state": {"method": "r²SCAN", "program": "dft", "energy_above_hull_meV_per_atom": 49, "band_gap_eV": 0.0, "band_gap_with_spin_orbit_eV": 0.0, "magnetic_order": "ferromagnetic", "kind_of_order_is_decided_in_this_method": false}, "notes_on_the_results": {"notes": ["Both edges belong to the majority spin.", "The structure was relaxed as a metal's, since r²SCAN leaves it no gap.", "The remaining notes are on the crystal's structure and ground state.", "The ground state's moments on plutonium are the spins alone, without the orbital moments that spin–orbit coupling brings. The real moments on plutonium, and their order, may be quite different, or they may vanish.", "The ground state's Fermi level lies less than 0.1 eV below a gap of about 0.3 eV, with 1 hole between them for every 15 atoms. r²SCAN puts the filled 5f levels of plutonium too high and the empty ones too low, which can close a gap, and then makes its magnetic order unreliable."]}, "run_times": {"this_property": ["HSE06 single point with band energies (15 atoms, 48 k-points, bands at 4 k-points, spin-polarised): 29 min on 16 vCPUs (Intel Xeon).", "PBEsol+U single point, with its SCF unconverged, 2 runs (15 atoms, 9 k-points, spin-polarised): 2.6 to 7.1 min each on 4 vCPUs (Intel Xeon).", "PBEsol+U single point, 2 runs (15 atoms, 9 k-points, spin-polarised): 5.3 to 7.2 min each on 4 vCPUs (Intel Xeon).", "PBEsol+U search for the lowest filling of the orbitals (15 atoms, 9 k-points, spin-polarised, light settings): 10 min on 4 vCPUs (Intel Xeon).", "HSE06 single point with band energies, with its SCF unconverged, 2 runs (15 atoms, 48 k-points, bands at 4 k-points, spin-polarised): 4.6 to 7.3 min each on 32 vCPUs (Intel Xeon).", "Together these used 16 vCPU-hours."]}}